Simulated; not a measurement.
{"series": "on several surfaces: SiMe₃(NMe₂) binds at X–H and loses NMe₂ as HNMe₂", "what_changes": "the surface", "about": "These values are gathered from the members' own records, and the series may have further members that aren't given here. A pair of members is compared in the methods that have both. The methods disagree on it if two put it in opposite orders, each by more than any stated margin, and it's otherwise too close to tell if one is within that margin. Signs are counted likewise. A percentage is null where the mean size is within the margin. Agreement between methods doesn't show that they're right.", "quantities": [{"quantity": "the barrier from the lowest earlier minimum on the surface to the saddle, in eV", "methods_and_checks": [{"for": ["4H-SiC(0001), with one H on each top Si atom", "Si(100)-(2×1), with one H on each dimer atom", "Si(110), with one H on each top Si atom", "Si(111), with one H on each top Si atom", "Si₀.₅Ge₀.₅(100)-(2×1), with one H on each dimer atom", "diamond(111), with one H on each top C atom"], "about": "Plane-wave PAW DFT on slabs in the DFT code, with no zero-point terms. A learned potential proposed the structures, r²SCAN+rVV10 converged them, and any other method is a single point on those. This sort of step hasn't been checked against measurements. Where 17 of our saddles' energies from the gas were set against experiments, mostly for small molecules on silicon and metals, r²SCAN+rVV10 was off by 0.38 eV on average (70% of their mean size), and too low in 16. On the same structures the error was 0.30 eV (55%) in rev-vdW-DF2, 0.28 eV (51%) in RPBE. RPBE has no dispersion term, so can put a state that dispersion binds, as it does a large adsorbed molecule, far too high. The methods' agreement is therefore also counted without it. A value “on a cluster” is a hybrid's on the slab, corrected to the named method on a cluster that is cut from it, and so isn't independent of that hybrid's."}, {"for": ["4H-SiC(0001), with one OH on each top Si atom", "Ge(100)-(2×1), with one OH and one H on each dimer, and every OH on the same side of the row", "Ge(100)-(2×1), with one SH and one H on each dimer, and every SH on the same side of the row", "Si(100)-(2×1), with one NH₂ and one H on each dimer, and every NH₂ on the same side of the row", "Si(100)-(2×1), with one OH and one H on each dimer, and every OH on the same side of the row", "Si(111), with one OH on each top Si atom", "Si₀.₅Ge₀.₅(100), with OH on each dimer's Si and H on its Ge, on alternate sides of the row", "amorphous SiO₂ with 4.1 OH per nm²", "dried amorphous SiO₂, with strained, exposed Si and 1.4 free OH per nm²", "α-cristobalite SiO₂(101) with 2.4 OSiMe₃ and 2.4 OH per nm²", "α-cristobalite SiO₂(101) with 4.9 NH₂ per nm²", "α-cristobalite SiO₂(101) with 4.9 single silanols per nm²", "α-quartz SiO₂(0001) with 9.7 geminal silanols per nm²", "β-Si₃N₄(0001) with 6.0 NH₂ and 6.0 NH per nm²", "β-Si₃N₄(0001) with 6.0 OH and 6.0 NH per nm²", "β-Si₃N₄(10-10) with 4.5 NH₂ and 4.5 NH per nm²"], "about": "Plane-wave PAW DFT on slabs in the DFT code, with no zero-point terms. A learned potential proposed the structures, r²SCAN+rVV10 converged them, and any other method is a single point on those. This sort of step missed our check against measurements. Against 4 measured apparent activation energies, of silanes with silica's OH and of water with Al–CH₃, with zero-point terms added, r²SCAN+rVV10 was off by 0.27 eV on average (31% of their mean size), and too low in 2. On the same structures the error was 0.26 eV (30%) in HSE06-D3(BJ), 0.28 eV (33%) in rev-vdW-DF2, 0.48 eV (56%) in RPBE. Of 5 differences over 0.3 eV between those cases, r²SCAN+rVV10 had the right sign in 3, and was off by 0.45 eV (55%) on average. One reference was measured in supercritical CO₂, and one is our slope through two measured rates. No barrier of a metal precursor, or on a nitride, was checked. As a rough test of energies, one molecule's ligand exchanges in r²SCAN+rVV10 released this share of a whole cycle's measured heat, which includes the film's condensation: 72% for Al₂O₃. RPBE has no dispersion term, so can put a state that dispersion binds, as it does a large adsorbed molecule, far too high. The methods' agreement is therefore also counted without it. A value “on a cluster” is a hybrid's on the slab, corrected to the named method on a cluster that is cut from it, and so isn't independent of that hybrid's."}, {"for": ["AlN(10-10), with one NH₂ on each top Al and one H on each top N", "AlN(10-10), with one OH on each top Al and one H on each top N", "GaAs(110), with one OH on each top Ga and one H on each top As", "GaN(0001), with OH on three in four of the top Ga atoms and H₂O on the rest", "GaN(10-10), with one NH₂ on each top Ga and one H on each top N", "TiN(111), with a full layer of NH in the places of the next N", "TiN(111), with a full layer of O in the places of the next N, and H on one O in three", "aminated monoclinic HfO₂(001), with 3.8 bridging NH₂ and 3.8 bridging OH per nm²", "amorphous Al₂O₃ with 7.2 OH per nm²", "amorphous HfO₂ with 6.7 OH per nm²", "amorphous InGaZnO₄ with 6.9 OH per nm²", "amorphous Si₃N₄ with 4.3 NH₂ and 4.3 NH per nm²", "hydroxylated MgO(111), with 13.1 bridging OH per nm²", "hydroxylated anatase TiO₂(001), with 4.7 terminal OH per nm²", "hydroxylated bixbyite In₂O₃(111), with 3.4 bridging OH per nm²", "hydroxylated bixbyite Y₂O₃(111), with 3.1 bridging OH per nm²", "hydroxylated hexagonal La₂O₃(0001), with 10.0 OH per nm²", "hydroxylated monoclinic HfO₂(-111), with 2.3 terminal OH and 2.3 bridging OH per nm²", "hydroxylated monoclinic HfO₂(001), with 7.6 bridging OH per nm²", "hydroxylated monoclinic ZrO₂(-111), with 4.5 bridging OH per nm²", "hydroxylated monoclinic ZrO₂(001), with 7.5 bridging OH per nm²", "hydroxylated rutile SnO₂(110), with 4.7 terminal OH and 4.7 bridging OH per nm²", "hydroxylated wurtzite ZnO(0001), with 5.6 bridging OH per nm²", "hydroxylated wurtzite ZnO(10-10), with 3.0 terminal OH, 3.0 bridging OH and 3.0 H₂O per nm²", "hydroxylated α-Al₂O₃(0001), with 15.3 bridging OH per nm²", "hydroxylated α-Al₂O₃(0001), with 5.1 terminal OH and 5.1 bridging OH per nm²", "hydroxylated α-Al₂O₃(1-102), with 4.1 terminal OH and 4.1 bridging OH per nm²", "hydroxylated β-Ga₂O₃(010), with 5.8 terminal OH and 5.8 bridging OH per nm²", "zinc-blende ZnS(110), with one H₂S for each top Zn, a third of them split into SH and H", "α-quartz SiO₂(10-10) with 7.6 vicinal silanols per nm²", "θ-TaN(0001), with a full layer of NH in the places of the next N"], "about": "Plane-wave PAW DFT on slabs in the DFT code, with no zero-point terms. A learned potential proposed the structures, r²SCAN+rVV10 converged them, and any other method is a single point on those. This sort of step missed our check against measurements. Against 4 measured apparent activation energies, of silanes with silica's OH and of water with Al–CH₃, with zero-point terms added, r²SCAN+rVV10 was off by 0.27 eV on average (31% of their mean size), and too low in 2. On the same structures the error was 0.26 eV (30%) in HSE06-D3(BJ), 0.28 eV (33%) in rev-vdW-DF2, 0.48 eV (56%) in RPBE. Of 5 differences over 0.3 eV between those cases, r²SCAN+rVV10 had the right sign in 3, and was off by 0.45 eV (55%) on average. One reference was measured in supercritical CO₂, and one is our slope through two measured rates. No barrier of a metal precursor, or on a nitride, was checked. As a rough test of energies, one molecule's ligand exchanges in r²SCAN+rVV10 released this share of a whole cycle's measured heat, which includes the film's condensation: 72% for Al₂O₃. RPBE has no dispersion term, so can put a state that dispersion binds, as it does a large adsorbed molecule, far too high. The methods' agreement is therefore also counted without it."}, {"for": ["Ge(100)-(2×1), with one H on each dimer atom", "Ge(111), with one H on each top Ge atom"], "about": "Plane-wave PAW DFT on slabs in the DFT code, with no zero-point terms. A learned potential proposed the structures, r²SCAN+rVV10 converged them, and any other method is a single point on those. This sort of step hasn't been checked against measurements. Where 17 of our saddles' energies from the gas were set against experiments, mostly for small molecules on silicon and metals, r²SCAN+rVV10 was off by 0.38 eV on average (70% of their mean size), and too low in 16. On the same structures the error was 0.30 eV (55%) in rev-vdW-DF2, 0.28 eV (51%) in RPBE. RPBE has no dispersion term, so can put a state that dispersion binds, as it does a large adsorbed molecule, far too high. The methods' agreement is therefore also counted without it."}], "members": [{"member": "4H-SiC(0001), with one H on each top Si atom", "r²SCAN+rVV10": 2.74, "CCSD(T) on a cluster": 2.79, "HSE06-D3(BJ)": 2.71, "rev-vdW-DF2": 2.61, "RPBE": 3.14, "ωB97M-V": 2.89}, {"member": "4H-SiC(0001), with one OH on each top Si atom", "r²SCAN+rVV10": 1.68, "CCSD(T) on a cluster": 1.69, "HSE06-D3(BJ)": 1.73, "rev-vdW-DF2": 1.72, "RPBE": 2.45, "ωB97M-V": 1.69}, {"member": "AlN(10-10), with one NH₂ on each top Al and one H on each top N", "r²SCAN+rVV10": 1.87, "HSE06-D3(BJ)": 1.88, "rev-vdW-DF2": 1.81, "RPBE": 2.27, "ωB97M-V": 1.98}, {"member": "AlN(10-10), with one OH on each top Al and one H on each top N", "r²SCAN+rVV10": 0.97, "HSE06-D3(BJ)": 1.04, "rev-vdW-DF2": 0.93, "RPBE": 1.23, "ωB97M-V": 0.96}, {"member": "GaAs(110), with one OH on each top Ga and one H on each top As", "r²SCAN+rVV10": 0.78, "HSE06-D3(BJ)": 0.83, "rev-vdW-DF2": 0.72, "RPBE": 1.04, "ωB97M-V": 0.82}, {"member": "GaN(0001), with OH on three in four of the top Ga atoms and H₂O on the rest", "note": "Its own record lists a doubt.", "r²SCAN+rVV10": 1.24, "HSE06-D3(BJ)": 1.36, "rev-vdW-DF2": 1.29, "RPBE": 1.96, "ωB97M-V": 1.28}, {"member": "GaN(10-10), with one NH₂ on each top Ga and one H on each top N", "r²SCAN+rVV10": 1.79, "HSE06-D3(BJ)": 1.83, "rev-vdW-DF2": 1.74, "RPBE": 2.15, "ωB97M-V": 1.92}, {"member": "Ge(100)-(2×1), with one H on each dimer atom", "r²SCAN+rVV10": 0.82, "HSE06-D3(BJ)": 0.78, "rev-vdW-DF2": 0.73, "RPBE": 1.08, "ωB97M-V": 0.93}, {"member": "Ge(100)-(2×1), with one OH and one H on each dimer, and every OH on the same side of the row", "r²SCAN+rVV10": 0.68, "CCSD(T) on a cluster": 0.69, "HSE06-D3(BJ)": 0.76, "rev-vdW-DF2": 0.68, "RPBE": 0.92, "ωB97M-V": 0.7}, {"member": "Ge(100)-(2×1), with one SH and one H on each dimer, and every SH on the same side of the row", "note": "Only a part of the step has a saddle."}, {"member": "Ge(111), with one H on each top Ge atom", "r²SCAN+rVV10": 1.07, "HSE06-D3(BJ)": 1.02, "rev-vdW-DF2": 0.99, "RPBE": 1.48, "ωB97M-V": 1.17}, {"member": "Si(100)-(2×1), with one H on each dimer atom", "r²SCAN+rVV10": 1.21, "CCSD(T) on a cluster": 1.27, "HSE06-D3(BJ)": 1.09, "rev-vdW-DF2": 1.15, "RPBE": 1.53, "ωB97M-V": 1.29}, {"member": "Si(100)-(2×1), with one NH₂ and one H on each dimer, and every NH₂ on the same side of the row", "r²SCAN+rVV10": 1.22, "CCSD(T) on a cluster": 1.27, "HSE06-D3(BJ)": 1.26, "rev-vdW-DF2": 1.19, "RPBE": 1.58, "ωB97M-V": 1.28}, {"member": "Si(100)-(2×1), with one OH and one H on each dimer, and every OH on the same side of the row", "r²SCAN+rVV10": 0.54, "CCSD(T) on a cluster": 0.52, "HSE06-D3(BJ)": 0.6, "rev-vdW-DF2": 0.55, "RPBE": 0.87, "ωB97M-V": 0.49}, {"member": "Si(110), with one H on each top Si atom", "r²SCAN+rVV10": 1.62, "CCSD(T) on a cluster": 1.7, "HSE06-D3(BJ)": 1.55, "rev-vdW-DF2": 1.56, "RPBE": 2.04, "ωB97M-V": 1.74}, {"member": "Si(111), with one H on each top Si atom", "r²SCAN+rVV10": 1.46, "CCSD(T) on a cluster": 1.51, "HSE06-D3(BJ)": 1.37, "rev-vdW-DF2": 1.41, "RPBE": 1.97, "ωB97M-V": 1.54}, {"member": "Si(111), with one OH on each top Si atom", "r²SCAN+rVV10": 0.48, "CCSD(T) on a cluster": 0.46, "HSE06-D3(BJ)": 0.54, "rev-vdW-DF2": 0.5, "RPBE": 1.08, "ωB97M-V": 0.43}, {"member": "Si₀.₅Ge₀.₅(100), with OH on each dimer's Si and H on its Ge, on alternate sides of the row", "r²SCAN+rVV10": 0.46, "HSE06-D3(BJ)": 0.5, "rev-vdW-DF2": 0.46, "RPBE": 0.73, "ωB97M-V": 0.42}, {"member": "Si₀.₅Ge₀.₅(100)-(2×1), with one H on each dimer atom", "r²SCAN+rVV10": 1.17, "CCSD(T) on a cluster": 1.23, "HSE06-D3(BJ)": 1.12, "rev-vdW-DF2": 1.13, "RPBE": 1.57, "ωB97M-V": 1.27}, {"member": "TiN(111), with a full layer of NH in the places of the next N", "r²SCAN+rVV10": 2.56, "rev-vdW-DF2": 2.51, "RPBE": 3.17}, {"member": "TiN(111), with a full layer of O in the places of the next N, and H on one O in three", "note": "Only a later part of the step has a saddle."}, {"member": "aminated monoclinic HfO₂(001), with 3.8 bridging NH₂ and 3.8 bridging OH per nm²", "r²SCAN+rVV10": 1.54, "HSE06-D3(BJ)": 1.58, "rev-vdW-DF2": 1.49, "RPBE": 1.95, "ωB97M-V": 1.57}, {"member": "amorphous Al₂O₃ with 7.2 OH per nm²", "note": "Its own record lists a doubt. It counts from the gas bound at another site. It lies at whichever site of one amorphous patch its own search chose, so a difference from another member can be that of their sites. Its saddle is very loose, or another motion's.", "r²SCAN+rVV10": 0.77, "HSE06-D3(BJ)": 0.77, "rev-vdW-DF2": 0.72, "RPBE": 0.41, "ωB97M-V": 0.91}, {"member": "amorphous HfO₂ with 6.7 OH per nm²", "note": "Only a part of the step has a saddle."}, {"member": "amorphous InGaZnO₄ with 6.9 OH per nm²", "note": "It lies at whichever site of one amorphous patch its own search chose, so a difference from another member can be that of their sites.", "r²SCAN+rVV10": 0.58, "HSE06-D3(BJ)": 0.7, "rev-vdW-DF2": 0.6, "RPBE": 0.69}, {"member": "amorphous SiO₂ with 4.1 OH per nm²", "note": "Only a later part of the step has a saddle."}, {"member": "amorphous Si₃N₄ with 4.3 NH₂ and 4.3 NH per nm²", "note": "It lies at whichever site of one amorphous patch its own search chose, so a difference from another member can be that of their sites.", "r²SCAN+rVV10": 1.35, "HSE06-D3(BJ)": 1.37, "rev-vdW-DF2": 1.29, "RPBE": 1.57, "ωB97M-V": 1.4}, {"member": "diamond(111), with one H on each top C atom", "note": "Its own record lists a doubt.", "r²SCAN+rVV10": 4.03, "HSE06-D3(BJ)": 4.22, "rev-vdW-DF2": 3.87, "RPBE": 4.4, "ωB97M-V": 4.45}, {"member": "dried amorphous SiO₂, with strained, exposed Si and 1.4 free OH per nm²", "note": "Its own record lists a doubt. It lies at whichever site of one amorphous patch its own search chose, so a difference from another member can be that of their sites.", "r²SCAN+rVV10": 0.58, "CCSD(T) on a cluster": 0.55, "HSE06-D3(BJ)": 0.64, "rev-vdW-DF2": 0.53, "RPBE": 0.55, "ωB97M-V": 0.51}, {"member": "hydroxylated MgO(111), with 13.1 bridging OH per nm²", "note": "Only a part of the step has a saddle."}, {"member": "hydroxylated anatase TiO₂(001), with 4.7 terminal OH per nm²", "note": "Its own record lists a doubt. Its path starts with one bond already parted, for which no saddle was located.", "r²SCAN+rVV10": 0.79, "HSE06-D3(BJ)": 0.86, "rev-vdW-DF2": 0.85, "RPBE": 1.24}, {"member": "hydroxylated bixbyite In₂O₃(111), with 3.4 bridging OH per nm²", "note": "Its own record lists a doubt. Its saddle is very loose, or another motion's.", "r²SCAN+rVV10": 0.74, "HSE06-D3(BJ)": 0.83, "rev-vdW-DF2": 0.78, "RPBE": 1.07}, {"member": "hydroxylated bixbyite Y₂O₃(111), with 3.1 bridging OH per nm²", "note": "Its own record lists a doubt. It counts from the gas bound at another site.", "r²SCAN+rVV10": 1.11, "rev-vdW-DF2": 1.14, "RPBE": 1.48, "ωB97M-V": 1.17}, {"member": "hydroxylated hexagonal La₂O₃(0001), with 10.0 OH per nm²", "note": "Its own record lists a doubt.", "r²SCAN+rVV10": 1.01, "HSE06-D3(BJ)": 1.02, "rev-vdW-DF2": 1.07, "RPBE": 1.43, "ωB97M-V": 1.09}, {"member": "hydroxylated monoclinic HfO₂(-111), with 2.3 terminal OH and 2.3 bridging OH per nm²", "note": "Its own record lists a doubt. It counts from the gas bound at another site.", "r²SCAN+rVV10": 0.75, "HSE06-D3(BJ)": 0.81, "rev-vdW-DF2": 0.65, "RPBE": 0.65, "ωB97M-V": 0.77}, {"member": "hydroxylated monoclinic HfO₂(001), with 7.6 bridging OH per nm²", "r²SCAN+rVV10": 0.71, "HSE06-D3(BJ)": 0.81, "rev-vdW-DF2": 0.78, "RPBE": 1.45, "ωB97M-V": 0.67}, {"member": "hydroxylated monoclinic ZrO₂(-111), with 4.5 bridging OH per nm²", "note": "Its own record lists a doubt. It counts from the gas bound at another site.", "r²SCAN+rVV10": 0.79, "HSE06-D3(BJ)": 0.9, "rev-vdW-DF2": 0.77, "RPBE": 1.25, "ωB97M-V": 0.87}, {"member": "hydroxylated monoclinic ZrO₂(001), with 7.5 bridging OH per nm²", "r²SCAN+rVV10": 0.68, "HSE06-D3(BJ)": 0.75, "rev-vdW-DF2": 0.72, "RPBE": 1.26, "ωB97M-V": 0.68}, {"member": "hydroxylated rutile SnO₂(110), with 4.7 terminal OH and 4.7 bridging OH per nm²", "note": "Only a later part of the step has a saddle."}, {"member": "hydroxylated wurtzite ZnO(0001), with 5.6 bridging OH per nm²", "note": "Its own record lists a doubt. It counts from the gas bound at another site.", "HSE06-D3(BJ)": 1.0, "rev-vdW-DF2": 0.89, "RPBE": 0.53}, {"member": "hydroxylated wurtzite ZnO(10-10), with 3.0 terminal OH, 3.0 bridging OH and 3.0 H₂O per nm²", "r²SCAN+rVV10": 0.58, "HSE06-D3(BJ)": 0.7, "rev-vdW-DF2": 0.62, "RPBE": 1.0, "ωB97M-V": 0.52}, {"member": "hydroxylated α-Al₂O₃(0001), with 15.3 bridging OH per nm²", "note": "The path rises with no saddle."}, {"member": "hydroxylated α-Al₂O₃(0001), with 5.1 terminal OH and 5.1 bridging OH per nm²", "note": "Its own record lists a doubt. ", "r²SCAN+rVV10": 0.76, "HSE06-D3(BJ)": 0.79, "rev-vdW-DF2": 0.74, "RPBE": 1.13, "ωB97M-V": 0.79}, {"member": "hydroxylated α-Al₂O₃(1-102), with 4.1 terminal OH and 4.1 bridging OH per nm²", "note": "Its own record lists a doubt. Its saddle is very loose, or another motion's.", "r²SCAN+rVV10": 0.25, "HSE06-D3(BJ)": 0.28, "rev-vdW-DF2": 0.29, "RPBE": 0.78, "ωB97M-V": 0.13}, {"member": "hydroxylated β-Ga₂O₃(010), with 5.8 terminal OH and 5.8 bridging OH per nm²", "note": "No path was found."}, {"member": "zinc-blende ZnS(110), with one H₂S for each top Zn, a third of them split into SH and H", "note": "Only a later part of the step has a saddle."}, {"member": "α-cristobalite SiO₂(101) with 2.4 OSiMe₃ and 2.4 OH per nm²", "r²SCAN+rVV10": 0.63, "CCSD(T) on a cluster": 0.58, "HSE06-D3(BJ)": 0.66, "rev-vdW-DF2": 0.6, "RPBE": 1.09, "ωB97M-V": 0.54}, {"member": "α-cristobalite SiO₂(101) with 4.9 NH₂ per nm²", "r²SCAN+rVV10": 1.3, "CCSD(T) on a cluster": 1.34, "HSE06-D3(BJ)": 1.33, "rev-vdW-DF2": 1.25, "RPBE": 1.5, "ωB97M-V": 1.35}, {"member": "α-cristobalite SiO₂(101) with 4.9 single silanols per nm²", "r²SCAN+rVV10": 0.62, "CCSD(T) on a cluster": 0.56, "HSE06-D3(BJ)": 0.65, "rev-vdW-DF2": 0.71, "RPBE": 0.86, "ωB97M-V": 0.56}, {"member": "α-quartz SiO₂(0001) with 9.7 geminal silanols per nm²", "r²SCAN+rVV10": 0.4, "CCSD(T) on a cluster": 0.29, "HSE06-D3(BJ)": 0.52, "rev-vdW-DF2": 0.5, "ωB97M-V": 0.28}, {"member": "α-quartz SiO₂(10-10) with 7.6 vicinal silanols per nm²", "note": "Only a later part of the step has a saddle."}, {"member": "β-Si₃N₄(0001) with 6.0 NH₂ and 6.0 NH per nm²", "r²SCAN+rVV10": 1.6, "CCSD(T) on a cluster": 1.63, "HSE06-D3(BJ)": 1.61, "rev-vdW-DF2": 1.57, "RPBE": 2.22, "ωB97M-V": 1.65}, {"member": "β-Si₃N₄(0001) with 6.0 OH and 6.0 NH per nm²", "r²SCAN+rVV10": 0.56, "HSE06-D3(BJ)": 0.63, "rev-vdW-DF2": 0.7, "RPBE": 1.29}, {"member": "β-Si₃N₄(10-10) with 4.5 NH₂ and 4.5 NH per nm²", "r²SCAN+rVV10": 1.8, "CCSD(T) on a cluster": 1.85, "HSE06-D3(BJ)": 1.89, "rev-vdW-DF2": 1.78, "RPBE": 2.08, "ωB97M-V": 1.83}, {"member": "θ-TaN(0001), with a full layer of NH in the places of the next N", "note": "Its own record lists a doubt.", "r²SCAN+rVV10": 2.77, "rev-vdW-DF2": 2.75, "RPBE": 3.57}]}, {"quantity": "the largest rise on the whole way from the reactants to the products, any desorption included, in eV", "methods_and_checks": [{"for": ["4H-SiC(0001), with one H on each top Si atom", "Si(100)-(2×1), with one H on each dimer atom", "Si(110), with one H on each top Si atom", "Si(111), with one H on each top Si atom", "Si₀.₅Ge₀.₅(100)-(2×1), with one H on each dimer atom", "diamond(111), with one H on each top C atom"], "about": "Plane-wave PAW DFT on slabs in the DFT code, with no zero-point terms. A learned potential proposed the structures, r²SCAN+rVV10 converged them, and any other method is a single point on those. This sort of step hasn't been checked against measurements. Where 17 of our saddles' energies from the gas were set against experiments, mostly for small molecules on silicon and metals, r²SCAN+rVV10 was off by 0.38 eV on average (70% of their mean size), and too low in 16. On the same structures the error was 0.30 eV (55%) in rev-vdW-DF2, 0.28 eV (51%) in RPBE. RPBE has no dispersion term, so can put a state that dispersion binds, as it does a large adsorbed molecule, far too high. The methods' agreement is therefore also counted without it. A value “on a cluster” is a hybrid's on the slab, corrected to the named method on a cluster that is cut from it, and so isn't independent of that hybrid's."}, {"for": ["4H-SiC(0001), with one OH on each top Si atom", "Ge(100)-(2×1), with one OH and one H on each dimer, and every OH on the same side of the row", "Ge(100)-(2×1), with one SH and one H on each dimer, and every SH on the same side of the row", "Si(100)-(2×1), with one NH₂ and one H on each dimer, and every NH₂ on the same side of the row", "Si(100)-(2×1), with one OH and one H on each dimer, and every OH on the same side of the row", "Si(111), with one OH on each top Si atom", "Si₀.₅Ge₀.₅(100), with OH on each dimer's Si and H on its Ge, on alternate sides of the row", "amorphous SiO₂ with 4.1 OH per nm²", "dried amorphous SiO₂, with strained, exposed Si and 1.4 free OH per nm²", "α-cristobalite SiO₂(101) with 2.4 OSiMe₃ and 2.4 OH per nm²", "α-cristobalite SiO₂(101) with 4.9 NH₂ per nm²", "α-cristobalite SiO₂(101) with 4.9 single silanols per nm²", "α-quartz SiO₂(0001) with 9.7 geminal silanols per nm²", "β-Si₃N₄(0001) with 6.0 NH₂ and 6.0 NH per nm²", "β-Si₃N₄(0001) with 6.0 OH and 6.0 NH per nm²", "β-Si₃N₄(10-10) with 4.5 NH₂ and 4.5 NH per nm²"], "about": "Plane-wave PAW DFT on slabs in the DFT code, with no zero-point terms. A learned potential proposed the structures, r²SCAN+rVV10 converged them, and any other method is a single point on those. This sort of step missed our check against measurements. Against 4 measured apparent activation energies, of silanes with silica's OH and of water with Al–CH₃, with zero-point terms added, r²SCAN+rVV10 was off by 0.27 eV on average (31% of their mean size), and too low in 2. On the same structures the error was 0.26 eV (30%) in HSE06-D3(BJ), 0.28 eV (33%) in rev-vdW-DF2, 0.48 eV (56%) in RPBE. Of 5 differences over 0.3 eV between those cases, r²SCAN+rVV10 had the right sign in 3, and was off by 0.45 eV (55%) on average. One reference was measured in supercritical CO₂, and one is our slope through two measured rates. No barrier of a metal precursor, or on a nitride, was checked. As a rough test of energies, one molecule's ligand exchanges in r²SCAN+rVV10 released this share of a whole cycle's measured heat, which includes the film's condensation: 72% for Al₂O₃. RPBE has no dispersion term, so can put a state that dispersion binds, as it does a large adsorbed molecule, far too high. The methods' agreement is therefore also counted without it. A value “on a cluster” is a hybrid's on the slab, corrected to the named method on a cluster that is cut from it, and so isn't independent of that hybrid's."}, {"for": ["AlN(10-10), with one NH₂ on each top Al and one H on each top N", "AlN(10-10), with one OH on each top Al and one H on each top N", "GaAs(110), with one OH on each top Ga and one H on each top As", "GaN(0001), with OH on three in four of the top Ga atoms and H₂O on the rest", "GaN(10-10), with one NH₂ on each top Ga and one H on each top N", "TiN(111), with a full layer of NH in the places of the next N", "TiN(111), with a full layer of O in the places of the next N, and H on one O in three", "aminated monoclinic HfO₂(001), with 3.8 bridging NH₂ and 3.8 bridging OH per nm²", "amorphous Al₂O₃ with 7.2 OH per nm²", "amorphous HfO₂ with 6.7 OH per nm²", "amorphous InGaZnO₄ with 6.9 OH per nm²", "amorphous Si₃N₄ with 4.3 NH₂ and 4.3 NH per nm²", "hydroxylated MgO(111), with 13.1 bridging OH per nm²", "hydroxylated anatase TiO₂(001), with 4.7 terminal OH per nm²", "hydroxylated bixbyite In₂O₃(111), with 3.4 bridging OH per nm²", "hydroxylated bixbyite Y₂O₃(111), with 3.1 bridging OH per nm²", "hydroxylated hexagonal La₂O₃(0001), with 10.0 OH per nm²", "hydroxylated monoclinic HfO₂(-111), with 2.3 terminal OH and 2.3 bridging OH per nm²", "hydroxylated monoclinic HfO₂(001), with 7.6 bridging OH per nm²", "hydroxylated monoclinic ZrO₂(-111), with 4.5 bridging OH per nm²", "hydroxylated monoclinic ZrO₂(001), with 7.5 bridging OH per nm²", "hydroxylated rutile SnO₂(110), with 4.7 terminal OH and 4.7 bridging OH per nm²", "hydroxylated wurtzite ZnO(0001), with 5.6 bridging OH per nm²", "hydroxylated wurtzite ZnO(10-10), with 3.0 terminal OH, 3.0 bridging OH and 3.0 H₂O per nm²", "hydroxylated α-Al₂O₃(0001), with 15.3 bridging OH per nm²", "hydroxylated α-Al₂O₃(0001), with 5.1 terminal OH and 5.1 bridging OH per nm²", "hydroxylated α-Al₂O₃(1-102), with 4.1 terminal OH and 4.1 bridging OH per nm²", "hydroxylated β-Ga₂O₃(010), with 5.8 terminal OH and 5.8 bridging OH per nm²", "zinc-blende ZnS(110), with one H₂S for each top Zn, a third of them split into SH and H", "α-quartz SiO₂(10-10) with 7.6 vicinal silanols per nm²", "θ-TaN(0001), with a full layer of NH in the places of the next N"], "about": "Plane-wave PAW DFT on slabs in the DFT code, with no zero-point terms. A learned potential proposed the structures, r²SCAN+rVV10 converged them, and any other method is a single point on those. This sort of step missed our check against measurements. Against 4 measured apparent activation energies, of silanes with silica's OH and of water with Al–CH₃, with zero-point terms added, r²SCAN+rVV10 was off by 0.27 eV on average (31% of their mean size), and too low in 2. On the same structures the error was 0.26 eV (30%) in HSE06-D3(BJ), 0.28 eV (33%) in rev-vdW-DF2, 0.48 eV (56%) in RPBE. Of 5 differences over 0.3 eV between those cases, r²SCAN+rVV10 had the right sign in 3, and was off by 0.45 eV (55%) on average. One reference was measured in supercritical CO₂, and one is our slope through two measured rates. No barrier of a metal precursor, or on a nitride, was checked. As a rough test of energies, one molecule's ligand exchanges in r²SCAN+rVV10 released this share of a whole cycle's measured heat, which includes the film's condensation: 72% for Al₂O₃. RPBE has no dispersion term, so can put a state that dispersion binds, as it does a large adsorbed molecule, far too high. The methods' agreement is therefore also counted without it."}, {"for": ["Ge(100)-(2×1), with one H on each dimer atom", "Ge(111), with one H on each top Ge atom"], "about": "Plane-wave PAW DFT on slabs in the DFT code, with no zero-point terms. A learned potential proposed the structures, r²SCAN+rVV10 converged them, and any other method is a single point on those. This sort of step hasn't been checked against measurements. Where 17 of our saddles' energies from the gas were set against experiments, mostly for small molecules on silicon and metals, r²SCAN+rVV10 was off by 0.38 eV on average (70% of their mean size), and too low in 16. On the same structures the error was 0.30 eV (55%) in rev-vdW-DF2, 0.28 eV (51%) in RPBE. RPBE has no dispersion term, so can put a state that dispersion binds, as it does a large adsorbed molecule, far too high. The methods' agreement is therefore also counted without it."}], "members": [{"member": "4H-SiC(0001), with one H on each top Si atom", "r²SCAN+rVV10": 2.74, "CCSD(T) on a cluster": 2.79, "HSE06-D3(BJ)": 2.71, "rev-vdW-DF2": 2.61, "RPBE": 3.38, "ωB97M-V": 2.89}, {"member": "4H-SiC(0001), with one OH on each top Si atom", "r²SCAN+rVV10": 1.68, "CCSD(T) on a cluster": 1.69, "HSE06-D3(BJ)": 1.73, "rev-vdW-DF2": 1.72, "RPBE": 2.86, "ωB97M-V": 1.69}, {"member": "AlN(10-10), with one NH₂ on each top Al and one H on each top N", "r²SCAN+rVV10": 1.87, "HSE06-D3(BJ)": 1.88, "rev-vdW-DF2": 1.81, "RPBE": 2.63, "ωB97M-V": 1.98}, {"member": "AlN(10-10), with one OH on each top Al and one H on each top N", "r²SCAN+rVV10": 0.97, "HSE06-D3(BJ)": 1.04, "rev-vdW-DF2": 0.93, "RPBE": 1.53, "ωB97M-V": 0.96}, {"member": "GaAs(110), with one OH on each top Ga and one H on each top As", "r²SCAN+rVV10": 0.78, "HSE06-D3(BJ)": 0.83, "rev-vdW-DF2": 0.72, "RPBE": 1.26, "ωB97M-V": 0.82}, {"member": "GaN(0001), with OH on three in four of the top Ga atoms and H₂O on the rest", "note": "Its own record lists a doubt.", "r²SCAN+rVV10": 1.24, "HSE06-D3(BJ)": 1.36, "rev-vdW-DF2": 1.29, "RPBE": 2.3, "ωB97M-V": 1.28}, {"member": "GaN(10-10), with one NH₂ on each top Ga and one H on each top N", "r²SCAN+rVV10": 1.79, "HSE06-D3(BJ)": 1.83, "rev-vdW-DF2": 1.74, "RPBE": 2.53, "ωB97M-V": 1.92}, {"member": "Ge(100)-(2×1), with one H on each dimer atom", "r²SCAN+rVV10": 0.82, "HSE06-D3(BJ)": 0.78, "rev-vdW-DF2": 0.73, "RPBE": 1.4, "ωB97M-V": 0.93}, {"member": "Ge(100)-(2×1), with one OH and one H on each dimer, and every OH on the same side of the row", "r²SCAN+rVV10": 0.68, "CCSD(T) on a cluster": 0.69, "HSE06-D3(BJ)": 0.76, "rev-vdW-DF2": 0.68, "ωB97M-V": 0.7}, {"member": "Ge(100)-(2×1), with one SH and one H on each dimer, and every SH on the same side of the row", "note": "Its own record lists a doubt. One of its bonds parts where no saddle was located, so its value may be too low. Its barrier is out of a deeper well, in which a bond has already changed.", "r²SCAN+rVV10": 0.74, "CCSD(T) on a cluster": 0.66, "HSE06-D3(BJ)": 0.72, "rev-vdW-DF2": 0.72, "RPBE": 1.13, "ωB97M-V": 0.66}, {"member": "Ge(111), with one H on each top Ge atom", "r²SCAN+rVV10": 1.07, "HSE06-D3(BJ)": 1.02, "rev-vdW-DF2": 0.99, "RPBE": 1.76, "ωB97M-V": 1.17}, {"member": "Si(100)-(2×1), with one H on each dimer atom", "r²SCAN+rVV10": 1.21, "CCSD(T) on a cluster": 1.27, "HSE06-D3(BJ)": 1.09, "rev-vdW-DF2": 1.15, "RPBE": 1.84, "ωB97M-V": 1.29}, {"member": "Si(100)-(2×1), with one NH₂ and one H on each dimer, and every NH₂ on the same side of the row", "r²SCAN+rVV10": 1.22, "CCSD(T) on a cluster": 1.27, "HSE06-D3(BJ)": 1.26, "rev-vdW-DF2": 1.19, "RPBE": 1.76, "ωB97M-V": 1.28}, {"member": "Si(100)-(2×1), with one OH and one H on each dimer, and every OH on the same side of the row", "r²SCAN+rVV10": 0.54, "CCSD(T) on a cluster": 0.52, "HSE06-D3(BJ)": 0.6, "rev-vdW-DF2": 0.55, "RPBE": 0.92, "ωB97M-V": 0.49}, {"member": "Si(110), with one H on each top Si atom", "r²SCAN+rVV10": 1.62, "CCSD(T) on a cluster": 1.7, "HSE06-D3(BJ)": 1.55, "rev-vdW-DF2": 1.56, "RPBE": 2.28, "ωB97M-V": 1.74}, {"member": "Si(111), with one H on each top Si atom", "r²SCAN+rVV10": 1.46, "CCSD(T) on a cluster": 1.51, "HSE06-D3(BJ)": 1.37, "rev-vdW-DF2": 1.41, "RPBE": 2.21, "ωB97M-V": 1.54}, {"member": "Si(111), with one OH on each top Si atom", "r²SCAN+rVV10": 0.48, "CCSD(T) on a cluster": 0.46, "HSE06-D3(BJ)": 0.54, "rev-vdW-DF2": 0.5, "RPBE": 1.26, "ωB97M-V": 0.43}, {"member": "Si₀.₅Ge₀.₅(100), with OH on each dimer's Si and H on its Ge, on alternate sides of the row", "r²SCAN+rVV10": 0.46, "HSE06-D3(BJ)": 0.5, "rev-vdW-DF2": 0.46, "RPBE": 0.73, "ωB97M-V": 0.42}, {"member": "Si₀.₅Ge₀.₅(100)-(2×1), with one H on each dimer atom", "r²SCAN+rVV10": 1.17, "CCSD(T) on a cluster": 1.23, "HSE06-D3(BJ)": 1.12, "rev-vdW-DF2": 1.13, "RPBE": 1.92, "ωB97M-V": 1.27}, {"member": "TiN(111), with a full layer of NH in the places of the next N", "r²SCAN+rVV10": 2.56, "rev-vdW-DF2": 2.51, "RPBE": 3.55}, {"member": "TiN(111), with a full layer of O in the places of the next N, and H on one O in three", "note": "Only a later part of the step has a saddle."}, {"member": "aminated monoclinic HfO₂(001), with 3.8 bridging NH₂ and 3.8 bridging OH per nm²", "r²SCAN+rVV10": 1.54, "HSE06-D3(BJ)": 1.58, "rev-vdW-DF2": 1.49, "RPBE": 2.32, "ωB97M-V": 1.57}, {"member": "amorphous Al₂O₃ with 7.2 OH per nm²", "note": "Its own record lists a doubt. It counts from the gas bound at another site. It lies at whichever site of one amorphous patch its own search chose, so a difference from another member can be that of their sites. Its saddle is very loose, or another motion's.", "r²SCAN+rVV10": 0.77, "HSE06-D3(BJ)": 0.77, "rev-vdW-DF2": 0.72, "RPBE": 0.88, "ωB97M-V": 0.91}, {"member": "amorphous HfO₂ with 6.7 OH per nm²", "note": "Its own record lists a doubt. One of its bonds parts where no saddle was located, so its value may be too low. It lies at whichever site of one amorphous patch its own search chose, so a difference from another member can be that of their sites.", "r²SCAN+rVV10": 0.95, "HSE06-D3(BJ)": 1.08, "rev-vdW-DF2": 0.94, "RPBE": 1.63, "ωB97M-V": 0.94}, {"member": "amorphous InGaZnO₄ with 6.9 OH per nm²", "note": "It lies at whichever site of one amorphous patch its own search chose, so a difference from another member can be that of their sites.", "r²SCAN+rVV10": 0.58, "HSE06-D3(BJ)": 0.7, "rev-vdW-DF2": 0.6, "RPBE": 1.08}, {"member": "amorphous SiO₂ with 4.1 OH per nm²", "note": "Only a later part of the step has a saddle."}, {"member": "amorphous Si₃N₄ with 4.3 NH₂ and 4.3 NH per nm²", "note": "It lies at whichever site of one amorphous patch its own search chose, so a difference from another member can be that of their sites.", "r²SCAN+rVV10": 1.35, "HSE06-D3(BJ)": 1.37, "rev-vdW-DF2": 1.29, "RPBE": 1.9, "ωB97M-V": 1.4}, {"member": "diamond(111), with one H on each top C atom", "note": "Its own record lists a doubt.", "r²SCAN+rVV10": 4.03, "HSE06-D3(BJ)": 4.22, "rev-vdW-DF2": 3.87, "RPBE": 4.67, "ωB97M-V": 4.45}, {"member": "dried amorphous SiO₂, with strained, exposed Si and 1.4 free OH per nm²", "note": "Its own record lists a doubt. It lies at whichever site of one amorphous patch its own search chose, so a difference from another member can be that of their sites.", "r²SCAN+rVV10": 0.58, "CCSD(T) on a cluster": 0.55, "HSE06-D3(BJ)": 0.64, "rev-vdW-DF2": 0.53, "RPBE": 0.76, "ωB97M-V": 0.52}, {"member": "hydroxylated MgO(111), with 13.1 bridging OH per nm²", "note": "Its own record lists a doubt. One of its bonds parts where no saddle was located, so its value may be too low.", "r²SCAN+rVV10": 1.98, "HSE06-D3(BJ)": 1.92, "rev-vdW-DF2": 1.88, "RPBE": 2.67, "ωB97M-V": 2.03}, {"member": "hydroxylated anatase TiO₂(001), with 4.7 terminal OH per nm²", "note": "Its own record lists a doubt. Its path starts with one bond already parted, for which no saddle was located.", "r²SCAN+rVV10": 0.79, "HSE06-D3(BJ)": 0.86, "rev-vdW-DF2": 0.85, "RPBE": 1.24}, {"member": "hydroxylated bixbyite In₂O₃(111), with 3.4 bridging OH per nm²", "note": "Its own record lists a doubt. Its saddle is very loose, or another motion's.", "r²SCAN+rVV10": 0.74, "HSE06-D3(BJ)": 0.83, "rev-vdW-DF2": 0.78, "RPBE": 1.07}, {"member": "hydroxylated bixbyite Y₂O₃(111), with 3.1 bridging OH per nm²", "note": "Its own record lists a doubt. It counts from the gas bound at another site.", "r²SCAN+rVV10": 1.11, "rev-vdW-DF2": 1.14, "RPBE": 1.88, "ωB97M-V": 1.17}, {"member": "hydroxylated hexagonal La₂O₃(0001), with 10.0 OH per nm²", "note": "Its own record lists a doubt.", "r²SCAN+rVV10": 1.01, "HSE06-D3(BJ)": 1.02, "rev-vdW-DF2": 1.07, "RPBE": 1.69, "ωB97M-V": 1.09}, {"member": "hydroxylated monoclinic HfO₂(-111), with 2.3 terminal OH and 2.3 bridging OH per nm²", "note": "Its own record lists a doubt. It counts from the gas bound at another site.", "r²SCAN+rVV10": 0.75, "HSE06-D3(BJ)": 0.81, "rev-vdW-DF2": 0.65, "RPBE": 1.28, "ωB97M-V": 0.77}, {"member": "hydroxylated monoclinic HfO₂(001), with 7.6 bridging OH per nm²", "r²SCAN+rVV10": 0.71, "HSE06-D3(BJ)": 0.81, "rev-vdW-DF2": 0.78, "RPBE": 1.66, "ωB97M-V": 0.67}, {"member": "hydroxylated monoclinic ZrO₂(-111), with 4.5 bridging OH per nm²", "note": "Its own record lists a doubt. It counts from the gas bound at another site.", "r²SCAN+rVV10": 0.79, "HSE06-D3(BJ)": 0.9, "rev-vdW-DF2": 0.77, "RPBE": 1.45, "ωB97M-V": 0.87}, {"member": "hydroxylated monoclinic ZrO₂(001), with 7.5 bridging OH per nm²", "r²SCAN+rVV10": 0.68, "HSE06-D3(BJ)": 0.75, "rev-vdW-DF2": 0.72, "RPBE": 1.53, "ωB97M-V": 0.68}, {"member": "hydroxylated rutile SnO₂(110), with 4.7 terminal OH and 4.7 bridging OH per nm²", "note": "Only a later part of the step has a saddle."}, {"member": "hydroxylated wurtzite ZnO(0001), with 5.6 bridging OH per nm²", "note": "Its own record lists a doubt. It counts from the gas bound at another site.", "HSE06-D3(BJ)": 1.0, "rev-vdW-DF2": 0.89, "RPBE": 1.45}, {"member": "hydroxylated wurtzite ZnO(10-10), with 3.0 terminal OH, 3.0 bridging OH and 3.0 H₂O per nm²", "r²SCAN+rVV10": 0.58, "HSE06-D3(BJ)": 0.7, "rev-vdW-DF2": 0.62, "RPBE": 1.27, "ωB97M-V": 0.52}, {"member": "hydroxylated α-Al₂O₃(0001), with 15.3 bridging OH per nm²", "note": "No saddle was found. Its own record lists a doubt.", "r²SCAN+rVV10": 2.01, "HSE06-D3(BJ)": 2.06, "rev-vdW-DF2": 2.01, "RPBE": 3.03, "ωB97M-V": 1.99}, {"member": "hydroxylated α-Al₂O₃(0001), with 5.1 terminal OH and 5.1 bridging OH per nm²", "note": "Its own record lists a doubt. ", "r²SCAN+rVV10": 0.76, "HSE06-D3(BJ)": 0.79, "rev-vdW-DF2": 0.74, "RPBE": 1.13, "ωB97M-V": 0.79}, {"member": "hydroxylated α-Al₂O₃(1-102), with 4.1 terminal OH and 4.1 bridging OH per nm²", "note": "Its own record lists a doubt.", "r²SCAN+rVV10": 0.59, "HSE06-D3(BJ)": 0.58, "rev-vdW-DF2": 0.46, "RPBE": 0.92, "ωB97M-V": 0.6}, {"member": "hydroxylated β-Ga₂O₃(010), with 5.8 terminal OH and 5.8 bridging OH per nm²", "note": "No path was found."}, {"member": "zinc-blende ZnS(110), with one H₂S for each top Zn, a third of them split into SH and H", "note": "Only a later part of the step has a saddle."}, {"member": "α-cristobalite SiO₂(101) with 2.4 OSiMe₃ and 2.4 OH per nm²", "r²SCAN+rVV10": 0.63, "CCSD(T) on a cluster": 0.58, "HSE06-D3(BJ)": 0.66, "rev-vdW-DF2": 0.6, "RPBE": 2.49, "ωB97M-V": 0.54}, {"member": "α-cristobalite SiO₂(101) with 4.9 NH₂ per nm²", "r²SCAN+rVV10": 1.3, "CCSD(T) on a cluster": 1.34, "HSE06-D3(BJ)": 1.33, "rev-vdW-DF2": 1.25, "RPBE": 1.75, "ωB97M-V": 1.35}, {"member": "α-cristobalite SiO₂(101) with 4.9 single silanols per nm²", "r²SCAN+rVV10": 0.8, "CCSD(T) on a cluster": 0.77, "HSE06-D3(BJ)": 0.82, "rev-vdW-DF2": 0.78, "RPBE": 0.86, "ωB97M-V": 0.76}, {"member": "α-quartz SiO₂(0001) with 9.7 geminal silanols per nm²", "r²SCAN+rVV10": 0.4, "CCSD(T) on a cluster": 0.36, "HSE06-D3(BJ)": 0.52, "rev-vdW-DF2": 0.5, "RPBE": 1.12, "ωB97M-V": 0.35}, {"member": "α-quartz SiO₂(10-10) with 7.6 vicinal silanols per nm²", "note": "Only a later part of the step has a saddle."}, {"member": "β-Si₃N₄(0001) with 6.0 NH₂ and 6.0 NH per nm²", "r²SCAN+rVV10": 1.6, "CCSD(T) on a cluster": 1.63, "HSE06-D3(BJ)": 1.61, "rev-vdW-DF2": 1.57, "RPBE": 2.48, "ωB97M-V": 1.65}, {"member": "β-Si₃N₄(0001) with 6.0 OH and 6.0 NH per nm²", "r²SCAN+rVV10": 0.9, "CCSD(T) on a cluster": 0.8, "HSE06-D3(BJ)": 0.91, "rev-vdW-DF2": 0.9, "RPBE": 1.29, "ωB97M-V": 0.79}, {"member": "β-Si₃N₄(10-10) with 4.5 NH₂ and 4.5 NH per nm²", "r²SCAN+rVV10": 1.8, "CCSD(T) on a cluster": 1.85, "HSE06-D3(BJ)": 1.89, "rev-vdW-DF2": 1.78, "RPBE": 2.44, "ωB97M-V": 1.83}, {"member": "θ-TaN(0001), with a full layer of NH in the places of the next N", "note": "Its own record lists a doubt.", "r²SCAN+rVV10": 2.77, "rev-vdW-DF2": 2.75, "RPBE": 4.02}]}, {"quantity": "the saddle's energy from the gas, in eV"}, {"quantity": "the adsorption energy, in eV", "methods_and_checks": [{"for": ["4H-SiC(0001), with one H on each top Si atom", "Si(100)-(2×1), with one H on each dimer atom", "Si(110), with one H on each top Si atom", "Si(111), with one H on each top Si atom", "Si₀.₅Ge₀.₅(100)-(2×1), with one H on each dimer atom", "diamond(111), with one H on each top C atom"], "about": "Plane-wave PAW DFT on slabs in the DFT code, with no zero-point terms. A learned potential proposed the structures, r²SCAN+rVV10 converged them, and any other method is a single point on those. This sort of step hasn't been checked against measurements. Where 17 of our saddles' energies from the gas were set against experiments, mostly for small molecules on silicon and metals, r²SCAN+rVV10 was off by 0.38 eV on average (70% of their mean size), and too low in 16. On the same structures the error was 0.30 eV (55%) in rev-vdW-DF2, 0.28 eV (51%) in RPBE. RPBE has no dispersion term, so can put a state that dispersion binds, as it does a large adsorbed molecule, far too high. The methods' agreement is therefore also counted without it. A value “on a cluster” is a hybrid's on the slab, corrected to the named method on a cluster that is cut from it, and so isn't independent of that hybrid's."}, {"for": ["4H-SiC(0001), with one OH on each top Si atom", "Ge(100)-(2×1), with one OH and one H on each dimer, and every OH on the same side of the row", "Ge(100)-(2×1), with one SH and one H on each dimer, and every SH on the same side of the row", "Si(100)-(2×1), with one NH₂ and one H on each dimer, and every NH₂ on the same side of the row", "Si(100)-(2×1), with one OH and one H on each dimer, and every OH on the same side of the row", "Si(111), with one OH on each top Si atom", "Si₀.₅Ge₀.₅(100), with OH on each dimer's Si and H on its Ge, on alternate sides of the row", "amorphous SiO₂ with 4.1 OH per nm²", "dried amorphous SiO₂, with strained, exposed Si and 1.4 free OH per nm²", "α-cristobalite SiO₂(101) with 2.4 OSiMe₃ and 2.4 OH per nm²", "α-cristobalite SiO₂(101) with 4.9 NH₂ per nm²", "α-cristobalite SiO₂(101) with 4.9 single silanols per nm²", "α-quartz SiO₂(0001) with 9.7 geminal silanols per nm²", "β-Si₃N₄(0001) with 6.0 NH₂ and 6.0 NH per nm²", "β-Si₃N₄(0001) with 6.0 OH and 6.0 NH per nm²", "β-Si₃N₄(10-10) with 4.5 NH₂ and 4.5 NH per nm²"], "about": "Plane-wave PAW DFT on slabs in the DFT code, with no zero-point terms. A learned potential proposed the structures, r²SCAN+rVV10 converged them, and any other method is a single point on those. This sort of step missed our check against measurements. Against 4 measured apparent activation energies, of silanes with silica's OH and of water with Al–CH₃, with zero-point terms added, r²SCAN+rVV10 was off by 0.27 eV on average (31% of their mean size), and too low in 2. On the same structures the error was 0.26 eV (30%) in HSE06-D3(BJ), 0.28 eV (33%) in rev-vdW-DF2, 0.48 eV (56%) in RPBE. Of 5 differences over 0.3 eV between those cases, r²SCAN+rVV10 had the right sign in 3, and was off by 0.45 eV (55%) on average. One reference was measured in supercritical CO₂, and one is our slope through two measured rates. No barrier of a metal precursor, or on a nitride, was checked. As a rough test of energies, one molecule's ligand exchanges in r²SCAN+rVV10 released this share of a whole cycle's measured heat, which includes the film's condensation: 72% for Al₂O₃. RPBE has no dispersion term, so can put a state that dispersion binds, as it does a large adsorbed molecule, far too high. The methods' agreement is therefore also counted without it. A value “on a cluster” is a hybrid's on the slab, corrected to the named method on a cluster that is cut from it, and so isn't independent of that hybrid's."}, {"for": ["AlN(10-10), with one NH₂ on each top Al and one H on each top N", "AlN(10-10), with one OH on each top Al and one H on each top N", "GaAs(110), with one OH on each top Ga and one H on each top As", "GaN(0001), with OH on three in four of the top Ga atoms and H₂O on the rest", "GaN(10-10), with one NH₂ on each top Ga and one H on each top N", "TiN(111), with a full layer of NH in the places of the next N", "TiN(111), with a full layer of O in the places of the next N, and H on one O in three", "aminated monoclinic HfO₂(001), with 3.8 bridging NH₂ and 3.8 bridging OH per nm²", "amorphous Al₂O₃ with 7.2 OH per nm²", "amorphous HfO₂ with 6.7 OH per nm²", "amorphous InGaZnO₄ with 6.9 OH per nm²", "amorphous Si₃N₄ with 4.3 NH₂ and 4.3 NH per nm²", "hydroxylated MgO(111), with 13.1 bridging OH per nm²", "hydroxylated bixbyite In₂O₃(111), with 3.4 bridging OH per nm²", "hydroxylated bixbyite Y₂O₃(111), with 3.1 bridging OH per nm²", "hydroxylated hexagonal La₂O₃(0001), with 10.0 OH per nm²", "hydroxylated monoclinic HfO₂(-111), with 2.3 terminal OH and 2.3 bridging OH per nm²", "hydroxylated monoclinic HfO₂(001), with 7.6 bridging OH per nm²", "hydroxylated monoclinic ZrO₂(-111), with 4.5 bridging OH per nm²", "hydroxylated monoclinic ZrO₂(001), with 7.5 bridging OH per nm²", "hydroxylated rutile SnO₂(110), with 4.7 terminal OH and 4.7 bridging OH per nm²", "hydroxylated wurtzite ZnO(0001), with 5.6 bridging OH per nm²", "hydroxylated wurtzite ZnO(10-10), with 3.0 terminal OH, 3.0 bridging OH and 3.0 H₂O per nm²", "hydroxylated α-Al₂O₃(0001), with 15.3 bridging OH per nm²", "hydroxylated α-Al₂O₃(0001), with 5.1 terminal OH and 5.1 bridging OH per nm²", "hydroxylated α-Al₂O₃(1-102), with 4.1 terminal OH and 4.1 bridging OH per nm²", "hydroxylated β-Ga₂O₃(010), with 5.8 terminal OH and 5.8 bridging OH per nm²", "zinc-blende ZnS(110), with one H₂S for each top Zn, a third of them split into SH and H", "α-quartz SiO₂(10-10) with 7.6 vicinal silanols per nm²", "θ-TaN(0001), with a full layer of NH in the places of the next N"], "about": "Plane-wave PAW DFT on slabs in the DFT code, with no zero-point terms. A learned potential proposed the structures, r²SCAN+rVV10 converged them, and any other method is a single point on those. This sort of step missed our check against measurements. Against 4 measured apparent activation energies, of silanes with silica's OH and of water with Al–CH₃, with zero-point terms added, r²SCAN+rVV10 was off by 0.27 eV on average (31% of their mean size), and too low in 2. On the same structures the error was 0.26 eV (30%) in HSE06-D3(BJ), 0.28 eV (33%) in rev-vdW-DF2, 0.48 eV (56%) in RPBE. Of 5 differences over 0.3 eV between those cases, r²SCAN+rVV10 had the right sign in 3, and was off by 0.45 eV (55%) on average. One reference was measured in supercritical CO₂, and one is our slope through two measured rates. No barrier of a metal precursor, or on a nitride, was checked. As a rough test of energies, one molecule's ligand exchanges in r²SCAN+rVV10 released this share of a whole cycle's measured heat, which includes the film's condensation: 72% for Al₂O₃. RPBE has no dispersion term, so can put a state that dispersion binds, as it does a large adsorbed molecule, far too high. The methods' agreement is therefore also counted without it."}, {"for": ["Ge(100)-(2×1), with one H on each dimer atom", "Ge(111), with one H on each top Ge atom"], "about": "Plane-wave PAW DFT on slabs in the DFT code, with no zero-point terms. A learned potential proposed the structures, r²SCAN+rVV10 converged them, and any other method is a single point on those. This sort of step hasn't been checked against measurements. Where 17 of our saddles' energies from the gas were set against experiments, mostly for small molecules on silicon and metals, r²SCAN+rVV10 was off by 0.38 eV on average (70% of their mean size), and too low in 16. On the same structures the error was 0.30 eV (55%) in rev-vdW-DF2, 0.28 eV (51%) in RPBE. RPBE has no dispersion term, so can put a state that dispersion binds, as it does a large adsorbed molecule, far too high. The methods' agreement is therefore also counted without it."}], "members": [{"member": "4H-SiC(0001), with one H on each top Si atom", "r²SCAN+rVV10": -0.41, "CCSD(T) on a cluster": -0.52, "HSE06-D3(BJ)": -0.56, "rev-vdW-DF2": -0.41, "RPBE": 0.24, "ωB97M-V": -0.52}, {"member": "4H-SiC(0001), with one OH on each top Si atom", "r²SCAN+rVV10": -0.61, "CCSD(T) on a cluster": -0.66, "HSE06-D3(BJ)": -0.62, "rev-vdW-DF2": -0.55, "RPBE": 0.41, "ωB97M-V": -0.65}, {"member": "AlN(10-10), with one NH₂ on each top Al and one H on each top N", "r²SCAN+rVV10": -0.6, "HSE06-D3(BJ)": -0.64, "rev-vdW-DF2": -0.5, "RPBE": 0.36, "ωB97M-V": -0.63}, {"member": "AlN(10-10), with one OH on each top Al and one H on each top N", "r²SCAN+rVV10": -0.75, "HSE06-D3(BJ)": -0.78, "rev-vdW-DF2": -0.66, "RPBE": 0.3, "ωB97M-V": -0.76}, {"member": "GaAs(110), with one OH on each top Ga and one H on each top As", "r²SCAN+rVV10": -0.75, "HSE06-D3(BJ)": -0.78, "rev-vdW-DF2": -0.68, "RPBE": 0.21, "ωB97M-V": -0.73}, {"member": "GaN(0001), with OH on three in four of the top Ga atoms and H₂O on the rest", "note": "Its own record lists a doubt.", "r²SCAN+rVV10": -0.66, "HSE06-D3(BJ)": -0.66, "rev-vdW-DF2": -0.59, "RPBE": 0.33, "ωB97M-V": -0.65}, {"member": "GaN(10-10), with one NH₂ on each top Ga and one H on each top N", "r²SCAN+rVV10": -0.62, "HSE06-D3(BJ)": -0.65, "rev-vdW-DF2": -0.51, "RPBE": 0.38, "ωB97M-V": -0.65}, {"member": "Ge(100)-(2×1), with one H on each dimer atom", "r²SCAN+rVV10": -0.46, "HSE06-D3(BJ)": -0.59, "RPBE": 0.32, "ωB97M-V": -0.52}, {"member": "Ge(100)-(2×1), with one OH and one H on each dimer, and every OH on the same side of the row", "r²SCAN+rVV10": -0.84, "CCSD(T) on a cluster": -0.81, "HSE06-D3(BJ)": -0.86, "rev-vdW-DF2": -0.82, "RPBE": 0.14, "ωB97M-V": -0.79}, {"member": "Ge(100)-(2×1), with one SH and one H on each dimer, and every SH on the same side of the row", "note": "Its own record lists a doubt. Its barrier is out of a deeper well, in which a bond has already changed.", "r²SCAN+rVV10": -0.59, "CCSD(T) on a cluster": -0.54, "HSE06-D3(BJ)": -0.63, "rev-vdW-DF2": -0.55, "RPBE": 0.27, "ωB97M-V": -0.51}, {"member": "Ge(111), with one H on each top Ge atom", "r²SCAN+rVV10": -0.4, "HSE06-D3(BJ)": -0.54, "rev-vdW-DF2": -0.4, "RPBE": 0.29, "ωB97M-V": -0.47}, {"member": "Si(100)-(2×1), with one H on each dimer atom", "r²SCAN+rVV10": -0.43, "CCSD(T) on a cluster": -0.51, "HSE06-D3(BJ)": -0.56, "RPBE": 0.32, "ωB97M-V": -0.52}, {"member": "Si(100)-(2×1), with one NH₂ and one H on each dimer, and every NH₂ on the same side of the row", "r²SCAN+rVV10": -0.51, "CCSD(T) on a cluster": -0.54, "HSE06-D3(BJ)": -0.57, "rev-vdW-DF2": -0.49, "RPBE": 0.18, "ωB97M-V": -0.54}, {"member": "Si(100)-(2×1), with one OH and one H on each dimer, and every OH on the same side of the row", "r²SCAN+rVV10": -0.82, "CCSD(T) on a cluster": -0.79, "HSE06-D3(BJ)": -0.85, "rev-vdW-DF2": -0.81, "RPBE": 0.05, "ωB97M-V": -0.79}, {"member": "Si(110), with one H on each top Si atom", "r²SCAN+rVV10": -0.41, "CCSD(T) on a cluster": -0.49, "HSE06-D3(BJ)": -0.51, "rev-vdW-DF2": -0.43, "RPBE": 0.24, "ωB97M-V": -0.5}, {"member": "Si(111), with one H on each top Si atom", "r²SCAN+rVV10": -0.38, "HSE06-D3(BJ)": -0.51, "rev-vdW-DF2": -0.41, "RPBE": 0.24, "ωB97M-V": -0.46}, {"member": "Si(111), with one OH on each top Si atom", "r²SCAN+rVV10": -0.75, "CCSD(T) on a cluster": -0.72, "HSE06-D3(BJ)": -0.74, "rev-vdW-DF2": -0.72, "RPBE": 0.17, "ωB97M-V": -0.71}, {"member": "Si₀.₅Ge₀.₅(100), with OH on each dimer's Si and H on its Ge, on alternate sides of the row", "r²SCAN+rVV10": -0.83, "CCSD(T) on a cluster": -0.8, "HSE06-D3(BJ)": -0.87, "rev-vdW-DF2": -0.81, "RPBE": -0.02, "ωB97M-V": -0.79}, {"member": "Si₀.₅Ge₀.₅(100)-(2×1), with one H on each dimer atom", "CCSD(T) on a cluster": -0.52, "HSE06-D3(BJ)": -0.57, "rev-vdW-DF2": -0.43, "RPBE": 0.35, "ωB97M-V": -0.53}, {"member": "TiN(111), with a full layer of NH in the places of the next N", "r²SCAN+rVV10": -0.66, "rev-vdW-DF2": -0.58, "RPBE": 0.38}, {"member": "TiN(111), with a full layer of O in the places of the next N, and H on one O in three", "note": "Its own record lists a doubt. Its path starts with one bond already parted, for which no saddle was located.", "r²SCAN+rVV10": -1.21, "rev-vdW-DF2": -1.12, "RPBE": 0.05}, {"member": "aminated monoclinic HfO₂(001), with 3.8 bridging NH₂ and 3.8 bridging OH per nm²", "r²SCAN+rVV10": -0.72, "HSE06-D3(BJ)": -0.86, "rev-vdW-DF2": -0.6, "RPBE": 0.37, "ωB97M-V": -0.78}, {"member": "amorphous Al₂O₃ with 7.2 OH per nm²", "note": "Its own record lists a doubt. It lies at whichever site of one amorphous patch its own search chose, so a difference from another member can be that of their sites.", "r²SCAN+rVV10": -1.16, "HSE06-D3(BJ)": -1.14, "rev-vdW-DF2": -1.01, "RPBE": 0.48, "ωB97M-V": -1.3}, {"member": "amorphous HfO₂ with 6.7 OH per nm²", "note": "Its own record lists a doubt. It lies at whichever site of one amorphous patch its own search chose, so a difference from another member can be that of their sites.", "r²SCAN+rVV10": -1.12, "HSE06-D3(BJ)": -1.25, "rev-vdW-DF2": -0.96, "RPBE": 0.28, "ωB97M-V": -1.15}, {"member": "amorphous InGaZnO₄ with 6.9 OH per nm²", "note": "It lies at whichever site of one amorphous patch its own search chose, so a difference from another member can be that of their sites.", "r²SCAN+rVV10": -1.02, "HSE06-D3(BJ)": -1.07, "rev-vdW-DF2": -0.89, "RPBE": 0.39}, {"member": "amorphous SiO₂ with 4.1 OH per nm²", "note": "Its own record lists a doubt. Its path starts with one bond already parted, for which no saddle was located. Its barrier is out of a deeper well, in which a bond has already changed. It lies at whichever site of one amorphous patch its own search chose, so a difference from another member can be that of their sites.", "r²SCAN+rVV10": -1.01, "CCSD(T) on a cluster": -0.96, "rev-vdW-DF2": -0.97, "RPBE": -0.21, "ωB97M-V": -0.95}, {"member": "amorphous Si₃N₄ with 4.3 NH₂ and 4.3 NH per nm²", "note": "It lies at whichever site of one amorphous patch its own search chose, so a difference from another member can be that of their sites.", "r²SCAN+rVV10": -0.68, "HSE06-D3(BJ)": -0.75, "rev-vdW-DF2": -0.6, "RPBE": 0.33, "ωB97M-V": -0.74}, {"member": "diamond(111), with one H on each top C atom", "note": "Its own record lists a doubt.", "r²SCAN+rVV10": -0.49, "CCSD(T) on a cluster": -0.6, "HSE06-D3(BJ)": -0.53, "RPBE": 0.27, "ωB97M-V": -0.6}, {"member": "dried amorphous SiO₂, with strained, exposed Si and 1.4 free OH per nm²", "note": "Its own record lists a doubt. It lies at whichever site of one amorphous patch its own search chose, so a difference from another member can be that of their sites.", "r²SCAN+rVV10": -1.01, "CCSD(T) on a cluster": -1.02, "HSE06-D3(BJ)": -1.1, "rev-vdW-DF2": -0.96, "RPBE": 0.21, "ωB97M-V": -1.02}, {"member": "hydroxylated MgO(111), with 13.1 bridging OH per nm²", "note": "Its own record lists a doubt.", "r²SCAN+rVV10": -0.61, "HSE06-D3(BJ)": -0.76, "rev-vdW-DF2": -0.51, "RPBE": 0.43, "ωB97M-V": -0.65}, {"member": "hydroxylated bixbyite In₂O₃(111), with 3.4 bridging OH per nm²", "note": "Its own record lists a doubt.", "r²SCAN+rVV10": -0.96, "HSE06-D3(BJ)": -1.06, "rev-vdW-DF2": -0.89, "RPBE": 0.03}, {"member": "hydroxylated bixbyite Y₂O₃(111), with 3.1 bridging OH per nm²", "note": "Its own record lists a doubt.", "r²SCAN+rVV10": -0.95, "HSE06-D3(BJ)": -1.1, "rev-vdW-DF2": -0.77, "RPBE": 0.41, "ωB97M-V": -1.01}, {"member": "hydroxylated hexagonal La₂O₃(0001), with 10.0 OH per nm²", "note": "Its own record lists a doubt.", "r²SCAN+rVV10": -0.79, "HSE06-D3(BJ)": -0.97, "rev-vdW-DF2": -0.68, "RPBE": 0.26, "ωB97M-V": -0.79}, {"member": "hydroxylated monoclinic HfO₂(-111), with 2.3 terminal OH and 2.3 bridging OH per nm²", "note": "Its own record lists a doubt.", "r²SCAN+rVV10": -1.25, "HSE06-D3(BJ)": -1.32, "rev-vdW-DF2": -0.98, "RPBE": 0.63, "ωB97M-V": -1.33}, {"member": "hydroxylated monoclinic HfO₂(001), with 7.6 bridging OH per nm²", "r²SCAN+rVV10": -0.96, "HSE06-D3(BJ)": -1.07, "rev-vdW-DF2": -0.86, "RPBE": 0.21, "ωB97M-V": -0.95}, {"member": "hydroxylated monoclinic ZrO₂(-111), with 4.5 bridging OH per nm²", "note": "Its own record lists a doubt. In its adsorbed state a bond of the surface's own has already changed.", "r²SCAN+rVV10": -1.12, "HSE06-D3(BJ)": -1.32, "rev-vdW-DF2": -0.92, "RPBE": 0.6, "ωB97M-V": -1.22}, {"member": "hydroxylated monoclinic ZrO₂(001), with 7.5 bridging OH per nm²", "r²SCAN+rVV10": -0.95, "HSE06-D3(BJ)": -1.06, "rev-vdW-DF2": -0.85, "RPBE": 0.27, "ωB97M-V": -0.94}, {"member": "hydroxylated rutile SnO₂(110), with 4.7 terminal OH and 4.7 bridging OH per nm²", "note": "Its own record lists a doubt. Its path starts with one bond already parted, for which no saddle was located.", "r²SCAN+rVV10": -0.79, "HSE06-D3(BJ)": -0.82, "rev-vdW-DF2": -0.72, "RPBE": 0.26}, {"member": "hydroxylated wurtzite ZnO(0001), with 5.6 bridging OH per nm²", "note": "Its own record lists a doubt.", "r²SCAN+rVV10": -1.0, "HSE06-D3(BJ)": -1.02, "rev-vdW-DF2": -0.68, "RPBE": 0.9}, {"member": "hydroxylated wurtzite ZnO(10-10), with 3.0 terminal OH, 3.0 bridging OH and 3.0 H₂O per nm²", "r²SCAN+rVV10": -0.77, "HSE06-D3(BJ)": -0.76, "rev-vdW-DF2": -0.67, "RPBE": 0.26, "ωB97M-V": -0.72}, {"member": "hydroxylated α-Al₂O₃(0001), with 15.3 bridging OH per nm²", "note": "Its own record lists a doubt.", "r²SCAN+rVV10": -0.82, "HSE06-D3(BJ)": -0.91, "rev-vdW-DF2": -0.73, "RPBE": 0.29, "ωB97M-V": -0.87}, {"member": "hydroxylated α-Al₂O₃(0001), with 5.1 terminal OH and 5.1 bridging OH per nm²", "note": "Its own record lists a doubt. ", "r²SCAN+rVV10": -0.7, "HSE06-D3(BJ)": -0.75, "rev-vdW-DF2": -0.65, "RPBE": -0.03, "ωB97M-V": -0.67}, {"member": "hydroxylated α-Al₂O₃(1-102), with 4.1 terminal OH and 4.1 bridging OH per nm²", "note": "Its own record lists a doubt. In its adsorbed state a bond of the surface's own has already changed.", "r²SCAN+rVV10": -0.86, "HSE06-D3(BJ)": -0.95, "rev-vdW-DF2": -0.76, "RPBE": 0.14, "ωB97M-V": -0.83}, {"member": "hydroxylated β-Ga₂O₃(010), with 5.8 terminal OH and 5.8 bridging OH per nm²", "r²SCAN+rVV10": -0.95, "HSE06-D3(BJ)": -0.97, "rev-vdW-DF2": -0.87, "RPBE": 0.11, "ωB97M-V": -0.91}, {"member": "zinc-blende ZnS(110), with one H₂S for each top Zn, a third of them split into SH and H", "note": "Its own record lists a doubt. Its path starts with one bond already parted, for which no saddle was located. Its barrier is out of a deeper well, in which a bond has already changed. ", "HSE06-D3(BJ)": -0.53, "rev-vdW-DF2": -0.42, "RPBE": 0.33, "ωB97M-V": -0.56}, {"member": "α-cristobalite SiO₂(101) with 2.4 OSiMe₃ and 2.4 OH per nm²", "r²SCAN+rVV10": -0.59, "CCSD(T) on a cluster": -0.69, "HSE06-D3(BJ)": -0.58, "rev-vdW-DF2": -0.46, "RPBE": 1.4, "ωB97M-V": -0.68}, {"member": "α-cristobalite SiO₂(101) with 4.9 NH₂ per nm²", "r²SCAN+rVV10": -0.64, "CCSD(T) on a cluster": -0.66, "HSE06-D3(BJ)": -0.69, "rev-vdW-DF2": -0.58, "RPBE": 0.25, "ωB97M-V": -0.66}, {"member": "α-cristobalite SiO₂(101) with 4.9 single silanols per nm²", "r²SCAN+rVV10": -1.02, "CCSD(T) on a cluster": -0.98, "rev-vdW-DF2": -0.97, "RPBE": -0.02, "ωB97M-V": -0.98}, {"member": "α-quartz SiO₂(0001) with 9.7 geminal silanols per nm²", "r²SCAN+rVV10": -0.79, "CCSD(T) on a cluster": -0.7, "HSE06-D3(BJ)": -0.78, "rev-vdW-DF2": -0.74, "RPBE": 0.06, "ωB97M-V": -0.69}, {"member": "α-quartz SiO₂(10-10) with 7.6 vicinal silanols per nm²", "note": "Its own record lists a doubt. Its path starts with one bond already parted, for which no saddle was located.", "r²SCAN+rVV10": -1.02, "HSE06-D3(BJ)": -0.98, "rev-vdW-DF2": -0.92, "RPBE": 0.14, "ωB97M-V": -0.93}, {"member": "β-Si₃N₄(0001) with 6.0 NH₂ and 6.0 NH per nm²", "r²SCAN+rVV10": -0.52, "CCSD(T) on a cluster": -0.54, "HSE06-D3(BJ)": -0.58, "rev-vdW-DF2": -0.46, "RPBE": 0.26, "ωB97M-V": -0.55}, {"member": "β-Si₃N₄(0001) with 6.0 OH and 6.0 NH per nm²", "r²SCAN+rVV10": -0.93, "CCSD(T) on a cluster": -0.88, "HSE06-D3(BJ)": -0.97, "rev-vdW-DF2": -0.9, "RPBE": -0.05, "ωB97M-V": -0.88}, {"member": "β-Si₃N₄(10-10) with 4.5 NH₂ and 4.5 NH per nm²", "r²SCAN+rVV10": -0.7, "CCSD(T) on a cluster": -0.79, "HSE06-D3(BJ)": -0.8, "rev-vdW-DF2": -0.65, "RPBE": 0.35, "ωB97M-V": -0.79}, {"member": "θ-TaN(0001), with a full layer of NH in the places of the next N", "note": "Its own record lists a doubt.", "r²SCAN+rVV10": -0.73, "rev-vdW-DF2": -0.53}]}, {"quantity": "the reaction energy, in eV"}]}